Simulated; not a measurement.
{"formula": "Sc2MoMn3", "space_group": "C2/m", "property": "relaxed structure and formation energy", "method": {"name": "r²SCAN", "program": "dft", "known_error": "On magnetic metals in our tests, it missed measured formation enthalpies by 0.08 eV per atom and volumes by 2% on average. Its competing phases and elements may have used any of our builds. Put on one zero, their energies agreed within 0.13 meV per atom in nine of ten, but about one magnetic run in fifty ended in another state."}, "notes": ["A learned potential took the relaxation's first steps, and DFT finished it. No distortion of lower symmetry was looked for, except any that an order of spins or orbitals brings, so the crystal may be unstable against one.", "The hull is built from a list of measured and predicted phases of these elements, in the same method. Most of those were relaxed by a learned potential and then loosely by DFT, which in a few left the potential's cell as it was.", "In our tests the cohesive energies of 22 transition metals missed by 0.4 eV per atom on average, and a compound carries its elements' errors in proportion.", "The states at the Fermi level are averaged over about 0.1 eV.", "A label such as Mn1 counts that element's sites, in the structure's order.", "The formation energy is relative to hcp Sc (ferromagnetic in r²SCAN, unlike the real metal; the moments lower that metal by about 40 meV per Sc atom), bcc Mo and antiferromagnetic δ-Mn (lower in r²SCAN than its usual form).", "Our list of phases has no other structure of this formula, so none was compared.", "r²SCAN can give a metal moments that are too large, or that the real one lacks, and can choose the wrong order.", "r²SCAN's large moments on Mn made several metals' volumes over 5% too large in our tests."], "caution": "Some of these results are doubtful; see the notes after them.", "values": {"formation_energy_eV_per_atom": -0.032, "energy_above_hull_meV_per_atom": 71, "cohesive_energy_eV_per_atom": 3.93, "band_gap_eV": 0.0, "states_at_fermi_level_per_eV_per_atom": 0.86, "unenhanced_sommerfeld_coefficient_mJ_per_K2_per_mol_of_atoms": 2.02, "density_g_per_cm3": 5.73, "volume_Å3_per_atom": 16.94, "magnetic_order": "antiferromagnetic", "kind_of_order_is_decided_in_this_method": true, "net_moment_μB_per_formula_unit": 0.0, "dimensions_of_bonding": 3, "is_polar": false, "nearest_neighbours_Å": {"Mo–Mn": 2.57, "Mn–Mn": 2.61, "Sc–Mn": 3.03}, "neighbours": {"Sc": "9 Mn at 3.03 to 3.12 Å, 3 Mo (2 at 3.06 and 1 at 3.12 Å) and 4 Sc (1 at 3.18, 1 at 3.20 and 2 at 3.23 Å)", "Mo": "6 Mn (2 at 2.57 and 4 at 2.63 Å) and 6 Sc (4 at 3.06 and 2 at 3.12 Å) [icosahedron]", "Mn1": "2 Mo at 2.57 Å, 4 Mn at 2.63 Å and 6 Sc (4 at 3.07 and 2 at 3.11 Å) [icosahedron]", "Mn2": "4 Mn (2 at 2.61 and 2 at 2.63 Å), 2 Mo at 2.63 Å and 6 Sc (2 at 3.03, 2 at 3.05 and 2 at 3.12 Å) [icosahedron]"}, "lowest_mixture_of_other_formulas": [{"formula": "ScMn2", "space_group": "Fd-3m", "share_of_atoms": 0.75, "formation_energy_eV_per_atom": -0.138, "structure_is_by_analogy": true}, {"formula": "Mo", "share_of_atoms": 0.167}, {"formula": "Sc", "share_of_atoms": 0.083}], "energy_above_that_mixture_meV_per_atom": 71}, "structure": {"cell": {"a": 9.134, "b": 5.228, "c": 5.15, "beta": 124.24}, "sites": [["Sc", "4i", 0.3751, 0, 0.6267], ["Mo", "2a", 0, 0, 0], ["Mn", "2c", 0, 0, 0.5], ["Mn", "4e", 0.25, 0.25, 0]], "relaxed_in": "r²SCAN", "before_relaxation": {"source": "a calculated one from the Alexandria database", "space_group": "C2/m", "cell": {"a": 8.66, "b": 5.212, "c": 4.994, "beta": 125.07}, "sites": [["Sc", "4i", 0.3756, 0, 0.6245], ["Mo", "2a", 0, 0, 0], ["Mn", "2c", 0, 0, 0.5], ["Mn", "4e", 0.25, 0.25, 0]]}}, "notes_on_the_results": {"notes": ["In its magnetic order, a distortion shifts atoms by up to 0.06 Å, which is averaged out in the structure that is given."]}, "run_times": {"relaxation_and_ground_state": ["The learned potential PET-OMat, first guess at the structure, which DFT may not use (6 atoms): 9 s on 4 vCPUs (AMD EPYC).", "r²SCAN single point, 3 runs (6 atoms, spin-polarised): from 25 s (105 k-points) to 54 s (480 k-points, light settings) on 4 vCPUs (AMD EPYC), summing to 2.2 min.", "r²SCAN relaxation, 14 runs: from 7 s (6 atoms, 432 k-points, spin-polarised, 2 steps) to 85 s (12 atoms, 196 k-points, spin-polarised, 19 steps) on 16 vCPUs (AMD EPYC), summing to 8.1 min.", "r²SCAN single point, 9 runs: from 7 s (6 atoms, 8×8×8 k-mesh, light settings) to 29 s (12 atoms, 256 k-points, spin-polarised, light settings) on 4 vCPUs (AMD EPYC), summing to 2.7 min.", "r²SCAN single point, 15 runs (spin-polarised): from 9 s (6 atoms, 8×8×8 k-mesh, light settings) to 41 s (12 atoms, 256 k-points, light settings) on 16 vCPUs, summing to 5.1 min.", "r²SCAN single point with band energies (12 atoms, 512 k-points, bands at 311 k-points, spin-polarised): 75 s on 16 vCPUs (AMD EPYC).", "Together these used 4.2 vCPU-hours."]}}